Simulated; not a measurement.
{"material": "Si₀.₇₁₈₇₅Ge₀.₂₈₁₂₅/Ge on Ge(001)", "family": "junctions of silicon, germanium and tin", "design": {"substrate": "Ge", "face": "001", "first": "Si0.71875Ge0.28125", "second": "Ge"}, "junction": "Si₀.₇₁₈₇₅Ge₀.₂₈₁₂₅/Ge on Ge(001)", "substrate": "Ge", "face": "001", "method": "VASP. Each layer is strained to the substrate's lattice and relaxed in r²SCAN+rVV10. Its band edges are HSE06's, plus the shift that spin–orbit coupling gives the valence edge in r²SCAN. A superlattice of the two, relaxed in r²SCAN, lines them up. An alloy's conduction edge is the centre of its lowest unfolded valley. Its valence edge comes from the centre of its cell's three top levels, split again by the standard three-band formula, with its parents' calculated splitting under this strain and the cell's own strength of spin–orbit coupling.", "check_against_measurements": {"summary": "Against 19 measured junctions on (001), the barrier for holes missed by 0.10 eV on average, which passed narrowly. Most were measured by only one laboratory each, 17 have pure silicon as one side, and only three differ in tin, by up to 10%. The four barriers for electrons all join silicon to alloys with at most 35% germanium, so those in germanium-rich or tin alloys are unchecked, as are junctions of germanium with its tin alloys, the (110) face and the gaps.", "properties": {"barrier for holes": {"bar": "met", "least_change_taken_as_resolved": "0.2 eV"}, "barrier for electrons": {"bar": "missed, with only four measured junctions against the six needed, though those were 0.05 eV off on average", "least_change_taken_as_resolved": "0.2 eV"}}}, "limits": "The atoms are at rest and the interfaces abrupt. Each layer is taken as coherent and uniform, whether or not it could be grown so. This method's gaps are mostly too small, by up to about 0.3 eV in cubic III–V compounds, 0.5 in cubic II–VI ones and 0.9 in ZnO, so it can close a narrow gap that is really open. Against the centre of the top levels in cells of 256 atoms, in r²SCAN without spin–orbit coupling, an alloy's valence edge was mostly within 0.04 eV, but up to 0.12 too low in alloys of very unlike anions, whose highest, partly localised level lay up to 0.18 above it. The small cell also mixes the valleys, so the conduction edge can lie 0.3 eV above the cell's lowest level, and is then uncertain by about 0.1.", "definition": "A barrier is the step in energy that a carrier meets in passing from the first layer into the second, as the mean of the superlattice's two interfaces. For electrons it is the second layer's conduction edge less the first's, and for holes the first layer's valence edge less the second's.", "barriers_eV": {"HSE06": {"electrons": 0.546, "holes": -0.297}, "HSE06 with spin–orbit coupling": {"electrons": 0.546, "holes": -0.386}}, "alignment_as_calculated": "of type II, with electrons in the first layer and holes in the second, whose edges lie 0.17 eV apart (within the method's error of touching)", "first_layer": {"material": "Si0.71875Ge0.28125", "cell": "one special quasirandom structure of 32 atoms", "unstrained_a_by_Vegards_law_A": 5.493, "mean_strain_in_plane_percent": 2.86, "strain_along_growth_axis_percent": -2.38, "mean_tensile_stress_in_plane_GPa": 4.7, "mean_bond_lengths_A": {"Ge–Ge": 2.453, "Si–Ge": 2.424, "Si–Si": 2.384}, "band_gap_eV": {"HSE06": 0.563, "HSE06 with spin–orbit coupling": 0.556}, "HSE06_valleys_above_conduction_edge_eV": {"Δ": [0.48, 0.48, 0.0], "X": [0.58, 0.57, 0.17], "L": [0.79, 0.78, 0.77, 0.79], "Γ": [2.0]}, "splitting_of_top_two_valence_bands_from_its_parents_under_this_strain_eV": 0.333, "small_cells_own_highest_level_above_the_valence_edge_eV": -0.004, "structure_before_relaxing": {"cell_A": [[7.99, 0.0, 0.0], [0.0, 7.99, 0.0], [0.0, 0.0, 10.699]], "symbols": ["Si", "Si", "Si", "Si", "Ge", "Si", "Si", "Ge", "Si", "Si", "Si", "Si", "Si", "Ge", "Si", "Si", "Ge", "Si", "Si", "Si", "Ge", "Ge", "Ge", "Si", "Si", "Si", "Ge", "Si", "Si", "Si", "Ge", "Si"], "positions_A": [[0.0, 0.0, 0.669], [1.998, 0.0, 2.006], [1.998, 1.998, 3.343], [0.0, 1.998, 4.681], [0.0, 0.0, 6.018], [1.998, 0.0, 7.355], [1.998, 1.998, 8.693], [0.0, 1.998, 10.03], [0.0, 3.995, 0.669], [1.998, 3.995, 2.006], [1.998, 5.993, 3.343], [0.0, 5.993, 4.681], [0.0, 3.995, 6.018], [1.998, 3.995, 7.355], [1.998, 5.993, 8.693], [0.0, 5.993, 10.03], [3.995, 0.0, 0.669], [5.993, 0.0, 2.006], [5.993, 1.998, 3.343], [3.995, 1.998, 4.681], [3.995, 0.0, 6.018], [5.993, 0.0, 7.355], [5.993, 1.998, 8.693], [3.995, 1.998, 10.03], [3.995, 3.995, 0.669], [5.993, 3.995, 2.006], [5.993, 5.993, 3.343], [3.995, 5.993, 4.681], [3.995, 3.995, 6.018], [5.993, 3.995, 7.355], [5.993, 5.993, 8.693], [3.995, 5.993, 10.03]]}, "structure_after_relaxing": {"cell_A": [[7.99, 0.0, 0.0], [0.0, 7.99, 0.0], [0.0, 0.0, 10.724]], "symbols": ["Si", "Si", "Si", "Si", "Ge", "Si", "Si", "Ge", "Si", "Si", "Si", "Si", "Si", "Ge", "Si", "Si", "Ge", "Si", "Si", "Si", "Ge", "Ge", "Ge", "Si", "Si", "Si", "Ge", "Si", "Si", "Si", "Ge", "Si"], "positions_A": [[0.007, -0.022, 0.704], [1.975, -0.004, 2.05], [1.993, 2.013, 3.341], [0.004, 2.028, 4.661], [0.039, 0.004, 6.008], [2.003, 0.0, 7.416], [2.02, 1.984, 8.719], [0.031, 2.001, 10.086], [0.015, 4.016, 0.7], [1.999, 3.998, 2.016], [1.997, 5.977, 3.348], [0.029, 5.963, 4.683], [-0.013, 3.992, 6.007], [1.999, 3.995, 7.368], [1.995, 6.006, 8.742], [0.026, 5.989, 10.092], [3.987, 0.004, 0.681], [6.014, 0.021, 2.016], [5.997, 2.006, 3.338], [3.991, 2.024, 4.654], [3.957, 0.0, 6.0], [5.989, -0.005, 7.367], [5.97, 2.035, 8.717], [3.965, 2.026, 10.063], [3.979, 3.992, 0.679], [5.99, 3.974, 1.983], [5.993, 5.985, 3.347], [3.966, 5.967, 4.676], [4.009, 3.996, 6.0], [5.993, 3.999, 7.319], [5.996, 5.954, 8.74], [3.969, 5.964, 10.07]]}}, "second_layer": {"material": "Ge", "cell": "four atoms", "unstrained_a_by_Vegards_law_A": 5.65, "mean_strain_in_plane_percent": 0.0, "strain_along_growth_axis_percent": 0.0, "mean_tensile_stress_in_plane_GPa": -0.0, "mean_bond_lengths_A": {"Ge–Ge": 2.447}, "band_gap_eV": {"HSE06": 0.812, "HSE06 with spin–orbit coupling": 0.716}, "HSE06_valleys_above_conduction_edge_eV": {"L": [-0.0, -0.0, 0.0, 0.0], "Γ": [0.09], "Δ": [0.24, 0.24, 0.24], "X": [0.44, 0.44, 0.44]}, "r2SCAN_splitting_of_top_two_valence_bands_eV": 0.0, "structure_before_relaxing": {"cell_A": [[3.995, 0.0, 0.0], [0.0, 3.995, 0.0], [0.0, 0.0, 5.65]], "symbols": ["Ge", "Ge", "Ge", "Ge"], "positions_A": [[0.0, 0.0, 0.706], [1.998, 0.0, 2.119], [1.998, 1.998, 3.531], [0.0, 1.998, 4.944]]}, "structure_after_relaxing": {"cell_A": [[3.995, 0.0, 0.0], [0.0, 3.995, 0.0], [0.0, 0.0, 5.65]], "symbols": ["Ge", "Ge", "Ge", "Ge"], "positions_A": [[0.0, 0.0, 0.706], [1.998, 0.0, 2.119], [1.998, 1.998, 3.531], [0.0, 1.998, 4.944]]}}, "superlattice_before_relaxing": {"cell_A": [[7.99, 0.0, 0.0], [0.0, 7.99, 0.0], [0.0, 0.0, 33.037]], "symbols": ["Si", "Si", "Si", "Si", "Ge", "Si", "Si", "Ge", "Si", "Si", "Si", "Si", "Si", "Ge", "Si", "Si", "Ge", "Si", "Si", "Si", "Ge", "Ge", "Ge", "Si", "Si", "Si", "Ge", "Si", "Si", "Si", "Ge", "Si", "Si", "Si", "Si", "Si", "Si", "Si", "Si", "Si", "Ge", "Si", "Si", "Si", "Si", "Si", "Ge", "Si", "Ge", "Ge", "Ge", "Ge", "Ge", "Ge", "Ge", "Ge", "Ge", "Ge", "Ge", "Ge", "Ge", "Ge", "Ge", "Ge", "Ge", "Ge", "Ge", "Ge", "Ge", "Ge", "Ge", "Ge", "Ge", "Ge", "Ge", "Ge", "Ge", "Ge", "Ge", "Ge", "Ge", "Ge", "Ge", "Ge", "Ge", "Ge", "Ge", "Ge", "Ge", "Ge", "Ge", "Ge", "Ge", "Ge", "Ge", "Ge"], "positions_A": [[0.007, 7.969, 0.704], [1.975, 7.987, 2.05], [1.993, 2.013, 3.341], [0.004, 2.028, 4.661], [0.039, 0.004, 6.008], [2.003, 0.0, 7.416], [2.02, 1.984, 8.719], [0.031, 2.001, 10.086], [0.015, 4.016, 0.7], [1.999, 3.998, 2.016], [1.997, 5.977, 3.348], [0.029, 5.963, 4.683], [7.977, 3.992, 6.007], [1.999, 3.995, 7.368], [1.995, 6.006, 8.742], [0.026, 5.989, 10.092], [3.987, 0.004, 0.681], [6.014, 0.021, 2.016], [5.997, 2.006, 3.338], [3.991, 2.024, 4.654], [3.957, 0.0, 6.0], [5.989, 7.986, 7.367], [5.97, 2.035, 8.717], [3.965, 2.026, 10.063], [3.979, 3.992, 0.679], [5.99, 3.974, 1.983], [5.993, 5.985, 3.347], [3.966, 5.967, 4.676], [4.009, 3.996, 6.0], [5.993, 3.999, 7.319], [5.996, 5.954, 8.74], [3.969, 5.964, 10.07], [0.007, 7.969, 11.428], [1.975, 7.987, 12.774], [1.993, 2.013, 14.066], [0.004, 2.028, 15.386], [0.015, 4.016, 11.425], [1.999, 3.998, 12.74], [1.997, 5.977, 14.073], [0.029, 5.963, 15.408], [3.987, 0.004, 11.406], [6.014, 0.021, 12.741], [5.997, 2.006, 14.063], [3.991, 2.024, 15.379], [3.979, 3.992, 11.403], [5.99, 3.974, 12.707], [5.993, 5.985, 14.071], [3.966, 5.967, 15.4], [7.99, 7.99, 16.793], [1.998, 7.99, 18.205], [1.998, 1.998, 19.618], [7.99, 1.998, 21.03], [7.99, 7.99, 22.443], [1.998, 7.99, 23.855], [1.998, 1.998, 25.268], [7.99, 1.998, 26.68], [7.99, 7.99, 28.093], [1.998, 7.99, 29.505], [1.998, 1.998, 30.918], [7.99, 1.998, 32.33], [7.99, 3.995, 16.793], [1.998, 3.995, 18.205], [1.998, 5.993, 19.618], [7.99, 5.993, 21.03], [7.99, 3.995, 22.443], [1.998, 3.995, 23.855], [1.998, 5.993, 25.268], [7.99, 5.993, 26.68], [7.99, 3.995, 28.093], [1.998, 3.995, 29.505], [1.998, 5.993, 30.918], [7.99, 5.993, 32.33], [3.995, 7.99, 16.793], [5.993, 7.99, 18.205], [5.993, 1.998, 19.618], [3.995, 1.998, 21.03], [3.995, 7.99, 22.443], [5.993, 7.99, 23.855], [5.993, 1.998, 25.268], [3.995, 1.998, 26.68], [3.995, 7.99, 28.093], [5.993, 7.99, 29.505], [5.993, 1.998, 30.918], [3.995, 1.998, 32.33], [3.995, 3.995, 16.793], [5.993, 3.995, 18.205], [5.993, 5.993, 19.618], [3.995, 5.993, 21.03], [3.995, 3.995, 22.443], [5.993, 3.995, 23.855], [5.993, 5.993, 25.268], [3.995, 5.993, 26.68], [3.995, 3.995, 28.093], [5.993, 3.995, 29.505], [5.993, 5.993, 30.918], [3.995, 5.993, 32.33]]}, "superlattice_after_relaxing": {"cell_A": [[7.99, 0.0, 0.0], [0.0, 7.99, 0.0], [0.0, 0.0, 33.037]], "symbols": ["Si", "Si", "Si", "Si", "Ge", "Si", "Si", "Ge", "Si", "Si", "Si", "Si", "Si", "Ge", "Si", "Si", "Ge", "Si", "Si", "Si", "Ge", "Ge", "Ge", "Si", "Si", "Si", "Ge", "Si", "Si", "Si", "Ge", "Si", "Si", "Si", "Si", "Si", "Si", "Si", "Si", "Si", "Ge", "Si", "Si", "Si", "Si", "Si", "Ge", "Si", "Ge", "Ge", "Ge", "Ge", "Ge", "Ge", "Ge", "Ge", "Ge", "Ge", "Ge", "Ge", "Ge", "Ge", "Ge", "Ge", "Ge", "Ge", "Ge", "Ge", "Ge", "Ge", "Ge", "Ge", "Ge", "Ge", "Ge", "Ge", "Ge", "Ge", "Ge", "Ge", "Ge", "Ge", "Ge", "Ge", "Ge", "Ge", "Ge", "Ge", "Ge", "Ge", "Ge", "Ge", "Ge", "Ge", "Ge", "Ge"], "positions_A": [[0.004, 7.993, 0.698], [1.968, 7.991, 2.045], [1.992, 2.017, 3.336], [0.006, 2.028, 4.662], [0.041, 0.003, 6.009], [2.003, -0.0, 7.419], [2.02, 1.984, 8.723], [0.032, 2.003, 10.093], [0.001, 3.992, 0.684], [1.995, 3.994, 1.993], [1.993, 5.973, 3.335], [0.031, 5.962, 4.681], [7.978, 3.992, 6.007], [1.999, 3.995, 7.37], [1.996, 6.006, 8.747], [0.027, 5.987, 10.099], [3.99, 0.005, 0.701], [6.021, 0.025, 2.021], [5.998, 2.005, 3.344], [3.989, 2.024, 4.653], [3.955, -0.002, 5.998], [5.988, 7.985, 7.369], [5.969, 2.037, 8.721], [3.963, 2.029, 10.071], [3.994, 3.99, 0.686], [5.995, 3.97, 1.988], [5.997, 5.985, 3.344], [3.964, 5.966, 4.667], [4.008, 3.997, 5.997], [5.992, 4.0, 7.319], [5.996, 5.953, 8.745], [3.968, 5.963, 10.077], [0.006, 7.968, 11.434], [1.975, 7.986, 12.776], [1.993, 2.001, 14.082], [-0.002, 2.006, 15.391], [0.017, 4.017, 11.439], [1.999, 3.999, 12.766], [1.998, 5.99, 14.093], [0.023, 5.985, 15.416], [3.988, 0.003, 11.41], [6.014, 0.02, 12.746], [5.997, 2.004, 14.066], [3.997, 2.0, 15.382], [3.976, 3.993, 11.416], [5.989, 3.975, 12.716], [5.991, 5.987, 14.079], [3.972, 5.991, 15.417], [7.993, 7.995, 16.758], [1.997, 7.997, 18.182], [1.998, 1.996, 19.606], [7.989, 1.998, 21.018], [7.99, 7.99, 22.434], [1.998, 7.99, 23.85], [1.998, 1.997, 25.268], [7.99, 1.996, 26.683], [7.99, 7.99, 28.101], [1.997, 7.989, 29.518], [1.991, 2.0, 30.927], [7.995, 1.995, 32.358], [7.993, 3.99, 16.766], [1.999, 3.988, 18.187], [1.998, 5.994, 19.596], [7.991, 5.992, 21.014], [7.99, 3.996, 22.435], [1.998, 3.995, 23.85], [1.998, 5.993, 25.267], [7.99, 5.994, 26.682], [7.99, 3.996, 28.096], [1.993, 3.997, 29.514], [1.993, 5.991, 30.936], [7.99, 5.995, 32.369], [3.992, 7.996, 16.76], [5.993, 7.991, 18.175], [5.993, 1.996, 19.598], [3.996, 1.998, 21.018], [3.996, 7.99, 22.434], [5.993, 7.99, 23.851], [5.992, 1.997, 25.267], [3.996, 1.997, 26.686], [3.995, 7.989, 28.103], [5.994, 7.99, 29.521], [5.999, 2.0, 30.936], [3.99, 2.02, 32.336], [3.992, 3.988, 16.759], [5.991, 3.994, 18.181], [5.992, 5.994, 19.596], [3.995, 5.992, 21.015], [3.996, 3.996, 22.434], [5.993, 3.996, 23.851], [5.992, 5.993, 25.267], [3.996, 5.993, 26.684], [3.995, 3.997, 28.102], [5.997, 3.995, 29.517], [5.998, 5.991, 30.937], [3.996, 5.97, 32.346]]}, "run_times": ["r²SCAN+rVV10 relaxation of a strained layer in VASP, 2 runs (4 to 32 atoms): 76 to 801 s each on 16 vCPUs (Intel Xeon).", "r²SCAN and HSE06 levels of a strained layer in VASP, 2 runs (4 to 32 atoms): 237 to 1,261 s each on 16 vCPUs (AMD EPYC, Intel Xeon).", "r²SCAN levels of a strained layer, without and with spin–orbit coupling, in VASP, 2 runs (4 to 32 atoms): 44 to 488 s each on 16 vCPUs (AMD EPYC).", "r²SCAN relaxation of the superlattice in VASP (96 atoms): 1,166 s on 60 vCPUs (Intel Xeon)."]}